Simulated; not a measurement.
{"formula": "CaAgIn4", "space_group": "Cmcm", "property": "optical response and colour of a metal", "method": {"name": "r²SCAN", "program": "dft", "known_error": "In our tests on 21 metals, its reflectance near 633 nm missed the measured one by 4 percentage points in the median, but by 19 to 28 in copper, TiN and AuAl₂, and in an earlier test by 38 in VN."}, "notes": ["The spectrum is that of independent particles, without local fields or spin–orbit coupling. The free electrons' damping isn't calculated, but taken as 0.1 eV. The transitions between bands are smeared by 0.1 eV, and their lifetimes, which would smooth peaks and dips, are left out.", "A reflectance is a flat surface's at normal incidence, and the colour is that of its mirror reflection in daylight. They and ε are means over polarisations. The film is free-standing and has that mean ε, and the sunlight is AM1.5G. The sphere is far smaller than the wavelength, and a value for a range is a mean over photon energy.", "The lowest plasmon is taken as the first energy at which ε₁ rises through zero with an ε₂ under 2, or under 5 if that zero is sharp. The strongest peak of energy loss can lie far higher. Over 8 eV ε₁ often grazes zero, so the plasmon can be many eV wide, and another zero could have counted. Its energy hasn't been tested against measurement."], "structure": {"cell": {"a": 4.58, "b": 17, "c": 7.633}, "sites": [["Ca", "4c", 0, 0.3732, 0.25], ["Ag", "4c", 0, 0.7271, 0.25], ["In", "4a", 0, 0, 0], ["In", "4c", 0, 0.5615, 0.25], ["In", "8f", 0, 0.1776, 0.0499]], "relaxed_in": "r²SCAN", "starting_structure": "a calculated one from the Alexandria database"}, "values": {"unscreened_plasma_energy_of_free_electrons_eV": 4.65, "least_unscreened_plasma_energy_over_polarisations_eV": 4.01, "polarisation_of_plasmon_and_onset": "along a", "lowest_plasmon_eV": 11.15, "interband_onset_eV": null, "reflectance_percent": {"450 nm": 70, "550 nm": 73, "633 nm": 73, "650 nm": 73}, "permittivity_at_633_nm": {"ε1": -18, "ε2": 25}, "interband_ε2": {"0.5 eV": 109, "0.75 eV": 82, "1 eV": 61, "1.25 eV": 50, "1.5 eV": 43, "2 eV": 24, "3 eV": 11, "5 eV": 3.2}, "plasmonic_quality_−ε1/ε2_at_633_nm": 0.74, "colour_CIELAB": {"L*": 88, "a*": 0, "b*": 2, "C*": 2}, "sunlight_absorbed_by_an_opaque_piece_percent": 26, "daylight_through_a_10_nm_film_percent": 17, "width_of_hyperbolic_range_eV": 0.0, "absorption_of_a_small_sphere_in_water_um2_per_um3": {"400 to 700 nm": 11, "700 to 1350 nm": 2.7}, "mean_interband_ε2_from_800_to_2500_nm": 66}, "ground_state": {"method": "r²SCAN", "program": "dft", "energy_above_hull_meV_per_atom": 16, "magnetic_order": "none"}, "notes_on_the_results": {"notes": ["The free electrons' plasma energy is 4.65 eV (5.3 along a, 4.5 along b and 4.0 along c). The plasmon is given for light polarised along a, where the crystal conducts best. With the transitions between bands, the lowest plasmon lies at 11.15 eV, where that polarisation's ε₁ rises through zero and ε₂, with the free electrons' part, is 0.33.", "For light polarised along a, the ε₂ of the transitions between bands is already over 1 at 0.3 eV, the lowest energy that is looked at, so no onset is given. A clear window, in which it stays under 1 just above the plasmon, is looked for only where the plasmon lies under 5 eV.", "At 633 nm, depending on the polarisation, it reflects 76% along a, 73% along b and 70% along c, a contrast of 7 points by the unrounded values.", "The absorption of a small sphere of it in water has no strong, clear peak between 0.5 and 5 eV, but rises to 154 μm² per μm³ by 5 eV. The sphere's plasmon needs ε₁ near −3.5 and a small ε₂."]}, "run_times": {"this_property": ["r²SCAN single point with independent-particle optics (12 atoms, 240 k-points, 120-point k-mesh for the optics, 176 bands, k·p interpolation between the k-points): 2.1 min on 4 vCPUs (AMD EPYC)."]}}